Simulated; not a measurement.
{"formula": "Ca2VO3(AsO4)", "space_group": "Cm", "property": "Raman spectrum", "method": {"name": "harmonic modes at Γ, from force constants, Born charges and Raman tensors by perturbation theory in r²SCAN, with Placzek's formula for a powder's areas at 532 nm and 300 K, off resonance", "program": "The DFT code, with our own scripts for the modes, their symmetries and their areas", "known_error": "In our tests on 40 insulators, half of 110 measured Raman lines were met within 1.4%, and nine in ten within 7%; the line of largest area was the one that is measured strongest in 8 of 10 crystals (whose spectra we took from memory), and no efficiency was set against a measured one."}, "notes": ["Strongest means of largest area. Widths aren't calculated, and a narrow line may stand taller.", "Only a few kinds of bond are examined in naming a mode's motion, so it may also stretch others.", "Stability away from Γ wasn't calculated.", "The remaining notes are on the crystal's structure and ground state.", "In our tests on thirteen oxides of pentavalent V, the gap in r²SCAN was from 13% narrower than the measured one to 30% wider, and more often wider."], "structure": {"cell": {"a": 7.16, "b": 9.282, "c": 4.926, "beta": 101.98}, "sites": [["Ca", "4b", 0, 0.1941, 0], ["V", "2a", 0.281, 0, 0.5876], ["As", "2a", 0.731, 0, 0.408], ["O", "2a", 0.1169, 0, 0.2874], ["O", "2a", 0.5083, 0, 0.4936], ["O", "2a", 0.8846, 0, 0.713], ["O", "4b", 0.2392, 0.3496, 0.2229], ["O", "4b", 0.2633, 0.1491, 0.777]], "relaxed_in": "r²SCAN", "starting_structure": "a calculated one from the Open Quantum Materials Database"}, "values": {"lines_allowed_by_symmetry": 30, "strongest_line_cm-1": 892, "strongest_line_percent_of_area": 28, "strongest_line_efficiency_1e-9_per_cm_per_sr": 140, "total_efficiency_1e-9_per_cm_per_sr": 490, "lines": [{"frequency_cm-1": 110, "symmetry": "A″", "area_percent_of_strongest": 2, "kinetic_energy_and_motion": "O 82%, Ca 15%"}, {"frequency_cm-1": 111, "symmetry": "A′", "area_percent_of_strongest": 1, "kinetic_energy_and_motion": "O 95%"}, {"frequency_cm-1": 124, "symmetry": "A″", "area_percent_of_strongest": 3, "kinetic_energy_and_motion": "Ca 36%, O 33%, V 16%"}, {"frequency_cm-1": 142, "symmetry": "A″", "area_percent_of_strongest": 2, "kinetic_energy_and_motion": "O 56%, Ca 39%"}, {"frequency_cm-1": 151, "symmetry": "A′", "area_percent_of_strongest": 3, "kinetic_energy_and_motion": "O 41%, Ca 22%, As 20%"}, {"frequency_cm-1": 169, "symmetry": "A″", "area_percent_of_strongest": "<1", "kinetic_energy_and_motion": "O 97%"}, {"frequency_cm-1": 204, "symmetry": "A′", "area_percent_of_strongest": 2, "kinetic_energy_and_motion": "Ca 70%"}, {"frequency_cm-1": 206, "symmetry": "A″", "area_percent_of_strongest": "<1", "kinetic_energy_and_motion": "Ca 64%, O 27%"}, {"frequency_cm-1": 237, "symmetry": "A′", "area_percent_of_strongest": "<1", "kinetic_energy_and_motion": "Ca 55%, O 28%"}, {"frequency_cm-1": 253, "symmetry": "A′", "area_percent_of_strongest": 13, "kinetic_energy_and_motion": "Ca 57%, O 31%"}, {"frequency_cm-1": 285, "symmetry": "A″", "area_percent_of_strongest": 2, "kinetic_energy_and_motion": "Ca 51%, O 32%, V 15%"}, {"frequency_cm-1": 287, "symmetry": "A′", "area_percent_of_strongest": 22, "kinetic_energy_and_motion": "O 76%"}, {"frequency_cm-1": 291, "symmetry": "A″", "area_percent_of_strongest": 2, "kinetic_energy_and_motion": "Ca 54%, O 33%"}, {"frequency_cm-1": 311, "symmetry": "A′", "area_percent_of_strongest": 9, "kinetic_energy_and_motion": "O 78%"}, {"frequency_cm-1": 317, "symmetry": "A′", "area_percent_of_strongest": 22, "kinetic_energy_and_motion": "O 72%, V 17%"}, {"frequency_cm-1": 329, "symmetry": "A″", "area_percent_of_strongest": 24, "kinetic_energy_and_motion": "O 91%"}, {"frequency_cm-1": 345, "symmetry": "A′", "area_percent_of_strongest": 1, "kinetic_energy_and_motion": "O 67%, As 16%"}, {"frequency_cm-1": 370, "symmetry": "A′", "area_percent_of_strongest": 20, "kinetic_energy_and_motion": "O 76%"}, {"frequency_cm-1": 372, "symmetry": "A″", "area_percent_of_strongest": 11, "kinetic_energy_and_motion": "O 91%"}, {"frequency_cm-1": 398, "symmetry": "A′", "area_percent_of_strongest": 5, "kinetic_energy_and_motion": "O 83%"}, {"frequency_cm-1": 403, "symmetry": "A″", "area_percent_of_strongest": 19, "kinetic_energy_and_motion": "O 82%"}, {"frequency_cm-1": 440, "symmetry": "A″", "area_percent_of_strongest": 5, "kinetic_energy_and_motion": "O 95%"}, {"frequency_cm-1": 464, "symmetry": "A′", "area_percent_of_strongest": 26, "kinetic_energy_and_motion": "O 47%, V 28%, As 24%"}, {"frequency_cm-1": 789, "symmetry": "A′", "area_percent_of_strongest": 7, "kinetic_energy_and_motion": "O 88%; stretches As–O and V–O"}, {"frequency_cm-1": 830, "symmetry": "A″", "area_percent_of_strongest": "<1", "kinetic_energy_and_motion": "O 73%, V 16%; stretches As–O and V–O"}, {"frequency_cm-1": 840, "symmetry": "A′", "area_percent_of_strongest": 2, "kinetic_energy_and_motion": "O 68%, V 29%; stretches V–O"}, {"frequency_cm-1": 858, "symmetry": "A′", "area_percent_of_strongest": 24, "kinetic_energy_and_motion": "O 79%; stretches As–O"}, {"frequency_cm-1": 867, "symmetry": "A″", "area_percent_of_strongest": 28, "kinetic_energy_and_motion": "O 72%, V 18%; stretches V–O and As–O"}, {"frequency_cm-1": 892, "symmetry": "A′", "area_percent_of_strongest": 100, "kinetic_energy_and_motion": "O 89%"}, {"frequency_cm-1": 937, "symmetry": "A′", "area_percent_of_strongest": 6, "kinetic_energy_and_motion": "O 99%; stretches V–O and As–O"}], "optical_modes_by_where_symmetry_allows_them": {"Raman and infrared": "17A′ + 13A″"}, "mean_electronic_permittivity": 3.16}, "ground_state": {"method": "r²SCAN", "program": "dft", "energy_above_hull_meV_per_atom": 0, "magnetic_order": "none"}, "notes_on_the_results": {"notes": ["In the vibration at 892 cm⁻¹, with the largest move of an atom taken as 0.1 Å, the first-order changes of length include +0.02 to +0.11 Å for As–O (1.67 to 1.73 Å long, and changing most at 1.67), −0.06 to +0.10 Å for V–O (1.69 to 1.78 Å long, and changing most at 1.69) and −0.06 to −0.03 Å for Ca–O (2.33 to 2.41 Å long, and changing most at 2.33).", "For the three strongest lines, the sites with at least 15% of the kinetic energy are: O3 (29%), O5 (23%) and O1 (19%) in the A′ line at 892 cm⁻¹; O4 (36%), O5 (35%) and V (18%) in the A″ line at 867 cm⁻¹; V (28%), As (24%) and O5 (19%) in the A′ line at 464 cm⁻¹. An element's sites are numbered in the structure's order.", "Polar modes are given at their transverse frequencies, with only the Raman area that is scattered within about 15 cm⁻¹ of those. Their longitudinal and oblique waves scatter at other frequencies, up to 991 cm⁻¹, and are left out of the lines, the total and the shares."]}, "run_times": {"this_property": ["r²SCAN DFPT Γ-point phonons, permittivity and Born charges with their ground state (11 atoms, 60 k-points, further k-points of its own for the field's response): 29 s on 16 vCPUs (AMD EPYC).", "r²SCAN DFPT Raman tensors and χ⁽²⁾ with their ground state (11 atoms, 36 k-points, further k-points of its own for the field's response): 51 s on 16 vCPUs (AMD EPYC).", "Together these used 21 vCPU-minutes."]}}